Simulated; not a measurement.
{"formula": "Ca2MgBi2", "space_group": "Cmc2_1", "property": "electronic permittivity and Born charges", "method": {"name": "HSE06 perturbation theory, with the ions held, on the structure from r²SCAN+rVV10", "program": "dft", "known_error": "In our tests of HSE06 on 19 crystals without moments, the electronic permittivity was typically 2% from the measured one, and at worst 35% too low."}, "notes": ["The indices and the reflectance, at normal incidence, hold well below the gap and above the vibrations, and the polarisability is by Clausius and Mossotti's relation. A single permittivity is a mean over directions, and the single index and the reflectance follow from the mean electronic permittivity. The principal indices are listed lowest first, and the birefringence is their spread.", "Tensors have x along a and y in the plane of a and b, and a Born tensor is that of the atom at its site's listed position, with a row for each direction of the field. An element's sites are numbered in the structure's order.", "The structure's stability wasn't tested in HSE06.", "The remaining notes are on the crystal's structure and ground state.", "The ground state's two gaps alone don't show whether spin–orbit coupling has inverted the bands.", "Without spin–orbit coupling, the gap in r²SCAN+rVV10 of a compound of Pb, Bi or Po can be far wider than the real one, as it is in PbTe and Bi₂Te₃.", "With spin–orbit coupling a gap in r²SCAN+rVV10 is usually too narrow, unless the bands are inverted, so it needn't be nearer the real one than the gap without."], "caution": "Some of these results are doubtful; see the notes after them.", "values": {"electronic_permittivity": 11.1, "refractive_index": 3.33, "principal_refractive_indices": [3.301, 3.323, 3.353], "birefringence": 0.052, "reflectance_below_the_gap": 0.289, "electronic_polarisability_Å3_per_formula_unit": 28.5, "electronic_permittivity_tensor": [[10.9, 0, 0], [0, 11.2, 0], [0, 0, 11.0]], "born_charges_e": [{"site": "Ca1", "mean": 1.99, "tensor": [[2.41, 0, 0], [0, 1.55, -0.24], [0, -0.12, 2.01]]}, {"site": "Ca2", "mean": 2.54, "tensor": [[2.52, 0, 0], [0, 3.03, -0.13], [0, -0.36, 2.06]]}, {"site": "Mg", "mean": 1.62, "tensor": [[1.8, 0, 0], [0, 1.45, -0.14], [0, 0.12, 1.59]]}, {"site": "Bi1", "mean": -3.08, "tensor": [[-3.24, 0, 0], [0, -3.27, -0.17], [0, -0.02, -2.72]]}, {"site": "Bi2", "mean": -3.07, "tensor": [[-3.49, 0, 0], [0, -2.77, 0.43], [0, 0.2, -2.94]]}]}, "structure": {"cell": {"a": 4.726, "b": 17.624, "c": 7.444}, "sites": [["Ca", "4a", 0, 0.023, 0], ["Ca", "4a", 0, 0.1982, 0.3198], ["Mg", "4a", 0, 0.401, 0.1697], ["Bi", "4a", 0, 0.178, 0.7752], ["Bi", "4a", 0, 0.433, 0.7798]], "relaxed_in": "r²SCAN+rVV10", "starting_structure": "a calculated one from the Open Quantum Materials Database"}, "ground_state": {"method": "r²SCAN+rVV10", "program": "dft", "energy_above_hull_meV_per_atom": 0, "magnetic_order": "none"}, "notes_on_the_results": {"notes": ["Where the gap without exact exchange is narrow or closed, as it is here, HSE06's electronic permittivity can be far off.", "Spin–orbit coupling more than halves the gap in r²SCAN+rVV10, so these values, which leave it out, may be far off."]}, "run_times": {"this_property": ["HSE06 single point (10 atoms, 36 k-points): 30 s on 16 vCPUs (AMD EPYC).", "HSE06 DFPT permittivity and Born charges with their ground state (10 atoms, 36 k-points, 672-point non-uniform k-mesh for the field's response in a reduced basis, 12-point k-mesh for the exact exchange in that response): 60 min on 32 vCPUs (Intel Xeon).", "Together these used 32 vCPU-hours."]}}